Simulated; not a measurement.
{"formula": "LaRhS3", "space_group": "Pnma", "property": "electric field gradients and quadrupole couplings", "method": {"name": "r²SCAN", "program": "dft", "known_error": "In our tests on 74 crystals, 83 quadrupole couplings of various elements lay typically 10% from the measured ones, and within 25% four times in five, though small ones can be far off."}, "notes": ["The gradients are for atoms at rest. Vzz is the tensor's principal value of largest size. A coupling is the size of eQVzz/h, for the isotope's tabulated quadrupole moment Q (Stone, IAEA, INDC(NDS)-0833, 2021). A site's number counts its element's sites in the structure's order."], "values": {"sites": {"La": {"Vzz_1e21_V_per_m2": -3.68, "asymmetry": 0.69, "Vzz_axis": "towards a neighbouring S", "isotope": "139La", "quadrupole_coupling_size_MHz": 18.3, "highest_NQR_line_MHz": 3.73}, "Rh": {"Vzz_1e21_V_per_m2": -4.27, "asymmetry": 0.31}, "S1": {"Vzz_1e21_V_per_m2": -4.19, "asymmetry": 0.55, "isotope": "33S", "quadrupole_coupling_size_MHz": 7.03, "highest_NQR_line_MHz": 3.69}, "S2": {"Vzz_1e21_V_per_m2": 6.36, "asymmetry": 0.54, "isotope": "33S", "quadrupole_coupling_size_MHz": 10.7, "highest_NQR_line_MHz": 5.59}, "S3": {"Vzz_1e21_V_per_m2": -9.27, "asymmetry": 0.33, "isotope": "33S", "quadrupole_coupling_size_MHz": 15.6, "highest_NQR_line_MHz": 7.92}}}, "structure": {"cell": {"a": 7.827, "b": 3.829, "c": 13.073}, "sites": [["La", "4c", 0.0987, 0.25, 0.1708], ["Rh", "4c", 0.3307, 0.25, 0.9498], ["S", "4c", -0.002, 0.25, 0.4006], ["S", "4c", 0.1849, 0.25, 0.7879], ["S", "4c", 0.3395, 0.25, 0.5013]], "relaxed_in": "r²SCAN", "starting_structure": "a calculated one from the Alexandria database"}, "ground_state": {"method": "r²SCAN", "program": "dft", "energy_above_hull_meV_per_atom": 8, "magnetic_order": "none"}, "notes_on_the_results": {"notes": ["The remaining notes are on the crystal's structure and ground state.", "At its size, the gap in r²SCAN is typically 20 to 40% too narrow, by our tests, and can be under half the real one."]}, "run_times": {"this_property": ["r²SCAN single point with electric field gradients (20 atoms, 120 k-points): 26 s on 4 vCPUs (AMD EPYC)."]}}